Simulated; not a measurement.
{"formula": "Au4Bi", "space_group": "Imma", "property": "plasma frequency and Fermi velocity", "method": {"name": "r²SCAN", "program": "The DFT code and BoltzTraP2 26.3.1", "known_error": "In our tests on 28 metals, its plasma frequencies missed the measured ones by 13% in the median and were mostly too high, most of all in the magnets Fe and FeSn, at 1.7 and 2.6 times the measured."}, "notes": ["BoltzTraP2 interpolated the bands from 3306 irreducible k-points. The sums over the Fermi surface are at 300 K, without spin–orbit coupling. The plasma frequency is Drude's, unscreened. All electrons are taken to have one mean free path λ, which isn't calculated. Correlations that make electrons heavier are left out."], "caution": "The crystal's structure or ground state is in some doubt; see the notes after the results.", "structure": {"cell": {"a": 4.805, "b": 5.894, "c": 14.223}, "sites": [["Au", "4a", 0, 0, 0], ["Au", "4e", 0, 0.25, 0.3692], ["Au", "8h", 0, -0.0008, 0.8045], ["Bi", "4e", 0, 0.25, 0.586]], "relaxed_in": "r²SCAN", "starting_structure": "a calculated one from the Alexandria database"}, "values": {"plasma_frequency_eV": 4.83, "rms_fermi_velocity_1e5_m_per_s": 7.84, "resistivity_times_mean_free_path_1e-16_ohm_m2": 17.9, "lowest_plasma_frequency_eV": 3.73, "highest_plasma_frequency_eV": 5.3, "resistivity_times_mean_free_path_along_best_axis_1e-16_ohm_m2": 14.6, "resistivity_times_mean_free_path_along_worst_axis_1e-16_ohm_m2": 31.2}, "ground_state": {"method": "r²SCAN", "program": "dft", "energy_above_hull_meV_per_atom": 86, "magnetic_order": "none"}, "notes_on_the_results": {"notes": ["The plasma frequency is 5.30 eV along a, 5.28 along b and 3.73 along c, with a root mean square of 4.83. On their own k-mesh, these sums have 0.29 states per eV and atom at the Fermi level.", "The resistivity times λ is 14.6 × 10⁻¹⁶ Ω m² along b, 14.9 along a and 31.2 along c, with a harmonic mean of 17.9.", "The remaining notes are on the crystal's structure and ground state.", "Started from a learned potential's guess instead, DFT relaxes the crystal into another form, with space group Imma and 20.60 Å³ per atom, which is 34 meV per atom lower, and which the energy above the hull doesn't count."]}, "run_times": {"this_property": ["r²SCAN single point with band energies, 13 runs (10 atoms, 240 k-points): from 7 s (bands at 77 k-points) to 59 s (bands at 826 k-points) on 16 vCPUs, summing to 6.0 min.", "BoltzTraP2, band interpolation and Boltzmann transport, 4 runs (10 atoms): from 6 s (4 bands, 77 irreducible k-points) to 14 s (5 bands, 1,178 irreducible k-points) on 4 vCPUs, summing to 36 s.", "BoltzTraP2, band interpolation and Boltzmann transport (10 atoms, 5 bands, 3,306 irreducible k-points): 53 s on 32 vCPUs (Intel Xeon).", "Together these used 2.1 vCPU-hours."]}}